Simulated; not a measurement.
{"formula": "Ni6GaSb", "space_group": "P4/mmm", "property": "electric field gradients and quadrupole couplings", "method": {"name": "r²SCAN", "program": "our DFT code", "known_error": "In our tests on 74 crystals, none a known magnet or with a U, 83 quadrupole couplings lay typically 10% from the measured ones, but small ones can be far off, and in four salts with nearly degenerate d orbitals Fe's Mössbauer splittings were mostly 1.6 to 3 times too large."}, "notes": ["The gradients are for atoms at rest. Vzz is the tensor's principal value of largest size. A coupling is the size of eQVzz/h, for the isotope's tabulated quadrupole moment Q (Stone, IAEA, INDC(NDS)-0833, 2021). A site's number counts its element's sites in the structure's order.", "Spin–orbit coupling is left out, which can move the gradients at and beside Sb. In our tests it moved some heavy elements' by next to nothing, and Bi's in Bi₂Se₃ by over half.", "The gradients are those of the magnetic state, whose order, uneven filling of the orbitals or slight distortion can give a site a gradient or an asymmetry that the structure's symmetry forbids. Where it makes a site's atoms differ, the largest is given. An NQR line leaves out the hyperfine field of that order, which would split it."], "caution": "Some of these results are doubtful; see the notes after them.", "structure": {"cell": {"a": 3.623, "c": 7.188}, "sites": [["Ni", "1a", 0, 0, 0], ["Ni", "1b", 0, 0, 0.5], ["Ni", "4i", 0, 0.5, 0.2397], ["Ga", "1c", 0.5, 0.5, 0], ["Sb", "1d", 0.5, 0.5, 0.5]], "relaxed_in": "r²SCAN", "starting_structure": "a calculated one from the Alexandria database"}, "values": {"sites": {"Ni1": {"Vzz_1e21_V_per_m2": -3.36, "asymmetry": 0.0, "isotope": "61Ni", "quadrupole_coupling_size_MHz": 13.2, "highest_NQR_line_MHz": 6.58}, "Ni2": {"Vzz_1e21_V_per_m2": -5.4, "asymmetry": 0.0, "isotope": "61Ni", "quadrupole_coupling_size_MHz": 21.1, "highest_NQR_line_MHz": 10.6}, "Ni3": {"Vzz_1e21_V_per_m2": -4.09, "asymmetry": 0.12, "isotope": "61Ni", "quadrupole_coupling_size_MHz": 16.0, "highest_NQR_line_MHz": 8.04}, "Ga": {"Vzz_1e21_V_per_m2": -0.32, "asymmetry": 0.0, "isotope": "69Ga", "quadrupole_coupling_size_MHz": 1.3, "highest_NQR_line_MHz": 0.652}, "Sb": {"Vzz_1e21_V_per_m2": 3.26, "asymmetry": 0.0, "Vzz_axis": "along c", "isotope": "121Sb", "quadrupole_coupling_size_MHz": 42.9, "highest_NQR_line_MHz": 12.9}}}, "ground_state": {"method": "r²SCAN", "program": "our DFT code", "energy_above_hull_meV_per_atom": 6, "magnetic_order": "antiferromagnetic", "kind_of_order_is_decided_in_this_method": false}, "notes_on_the_results": {"notes": ["By Löwdin's projections, Sb's p orbital along the axis of Vzz holds 1.15 electrons, and the two across it 1.19 each on average. These counts move charge from anions to cations, so they compare only between sites with like neighbours, and to about 0.03 electron. In our tests an imbalance of under 0.2 electron followed the gradient poorly.", "The gradient at Ni1, Ni2 and Ni3 is less sure than the known error says. In our repeats of gradients over 0.3 × 10²¹ V/m² that passed our other checks, our DFT code's and VASP's sizes differed by over a quarter at 17 of 48 sites of Ni and 12 of 44 of Ir, against 4% of all others.", "At Ni1, Ni2, Ni3 and Ga, a coarser mesh of k-points may change the gradient by up to a quarter, or by 0.04 × 10²¹ V/m² where it is small.", "The remaining notes are on the crystal's structure and ground state.", "The magnetic order is undecided, since the lowest states are too close to rank with confidence. DFT often gives a metal weak moments that the real one lacks, so this one's may not be real."]}, "run_times": {"this_property": ["Our DFT code, r²SCAN single point with electric field gradients, 2 runs (16 atoms, spin-polarised): 38 s (484 k-points) and 54 s (972 k-points) on 16 vCPUs (AMD EPYC).", "Our DFT code, r²SCAN single point (16 atoms, 484 k-points, spin-polarised): 36 s on 16 vCPUs (AMD EPYC).", "Together these used 34 vCPU-minutes."]}}